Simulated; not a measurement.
{"title": "First ligand exchange, on hydroxylated wurtzite ZnO(10-10), with 3.0 terminal OH, 3.0 bridging OH and 3.0 H₂O per nm²: WF₆ binds at O–H and loses F as HF", "sort": "first ligand exchange", "process": "Steps of this sort occur in a precursor's half-cycle of atomic layer deposition. These molecules and this surface are one of many combinations that were calculated for comparison, and need not be a working process.", "equation": "O–H* + WF₆ → O–WF₅* + HF", "notation": "A star marks what is bound to the surface.", "surface": "hydroxylated wurtzite ZnO(10-10), with 3.0 terminal OH, 3.0 bridging OH and 3.0 H₂O per nm²", "molecules": ["WF₆, tungsten hexafluoride", "HF, hydrogen fluoride"], "series": [{"series": "on several surfaces: WF₆ binds at X–H and loses F as HF", "what_changes": "the surface", "here": "hydroxylated wurtzite ZnO(10-10), with 3.0 terminal OH, 3.0 bridging OH and 3.0 H₂O per nm²"}], "method": {"slab": "The slab was cut from the bulk crystal, with 4 bilayers, of which the lowest 2 are held. Water was partly split on it, at places that were sought with the learned potential PET-MAD and ranked in r²SCAN+rVV10. Its back has the same ending, which is held too. The cell has r²SCAN+rVV10's own lattice constants. For this record DFT relaxed all but the 88 held atoms of the slab's 176 (Zn₆₄H₃₂O₈₀), in a periodic cell of 12.90 by 10.39 Å at 90° (1.34 nm²) that is 30 Å high.", "dft": "Plane-wave PAW DFT in our DFT code, with a cutoff of 570 eV (around which the plane waves fade out), the Γ point alone, Gaussian smearing of 0.01 eV and a dipole correction. Each gas is one molecule in a box, at the same cutoff. Structures were converged on r²SCAN+rVV10's own forces, to 0.03 eV/Å unless a doubt says otherwise, by our optimiser, in which a learned potential only chooses the next point. Each energy is then a single point with a search for lower electronic states, magnetic ones included. The values in HSE06-D3(BJ), rev-vdW-DF2, RPBE and ωB97M-V are such single points on r²SCAN+rVV10's structures, and not those methods' own minima or saddles. RPBE has no dispersion term, so can put a state that dispersion binds, as it does a large adsorbed molecule, far too high.", "search": "Paths were searched with the potential PET-MAD (PET-MAD-S 1.6, learned from r²SCAN without spin), with D3(BJ) added. From 30 choices of reacting atoms it relaxed 224 poses with the bonds half made, tried to climb from 32 of them to saddles, and drove the bonds from 20 other starts, and found 18 paths, repeats included. The choices were of these sorts: at an OH bonded to one Zn, with that group's own hydrogen; at an OH₂ bonded to one Zn, with that group's own hydrogen; at an OH bonded to three Zn, with that group's own hydrogen; at an OH₂ bonded to one Zn, with the proton of a neighbour, an OH bonded to one Zn; at an OH bonded to three Zn, with the proton of a neighbour, an OH bonded to one Zn; at an OH bonded to one Zn, with the proton of a neighbour, an OH bonded to three Zn; at an OH bonded to one Zn, with the proton of a neighbour, an OH₂ bonded to one Zn; at an OH₂ bonded to one Zn, with that group's own hydrogen, from a start that also touches an O atom bonded to three Zn; and 4 more. A second learned potential made 192 further searches for saddles and relaxed 200 poses of the adsorbed gas. The path that is given began as the second potential's proposal. One of the lowest paths was then tried in DFT. Each saddle has a negative curvature in DFT, and was followed down on both sides. A lower path, or another reaction altogether, may exist. Any barrier between the gas and the path's start wasn't searched for in DFT.", "zero_point_terms": "They are harmonic, from the vibrations of 14 atoms at and around the reacting bonds, with all the others held. Each is for r²SCAN+rVV10's own states, and needn't suit a method whose value is between others. ", "warnings": "The optimiser's points go through the program's interface for dynamics, which can warn of a trajectory's energy whenever the search jumps to an unrelated structure. A real change of electronic state at a given structure shows against its single point, and is then listed as a doubt."}, "known_errors": ["This sort of step missed our check against measurements. Against 4 measured apparent activation energies, of silanes with silica's OH and of water with Al–CH₃, with zero-point terms added, r²SCAN+rVV10 was off by 0.27 eV on average (31% of their mean size), and too low in 2. On the same structures the error was 0.26 eV (30%) in HSE06-D3(BJ), 0.28 eV (33%) in rev-vdW-DF2, 0.48 eV (56%) in RPBE. Of 5 differences over 0.3 eV between those cases, r²SCAN+rVV10 had the right sign in 3, and was off by 0.45 eV (55%) on average. One reference was measured in supercritical CO₂, and one is our slope through two measured rates. No barrier of a metal precursor, or on a nitride, was checked. As a rough test of energies, one molecule's ligand exchanges in r²SCAN+rVV10 released this share of a whole cycle's measured heat, which includes the film's condensation: 72% for Al₂O₃.", "In 97 random steps of this kind, searched with one potential, a second search with twice the tries found a path more than 0.1 eV lower, or one with no barrier, in 16, where barriers averaged 0.9 eV. Three slower ones hadn't ended, and neither search can find a mechanism that wasn't among its routes.", "On our structures, mostly of non-metals, VASP's single points repeated 133 of r²SCAN+rVV10's barriers to 0.008 eV on average (1% of their mean size), and 159 reaction energies to 0.012 eV (1%). A finer k-mesh moved such values by under 0.01 eV on average (under 1%), and by 0.17 eV at most.", "Energies are electronic ones, extrapolated to no smearing, with no zero-point, thermal or entropy terms and no spin–orbit coupling. They hold for this slab and coverage, and the slab's size wasn't varied for this case."], "doubts": ["Some of these results are doubtful; see the notes after them."], "reacting_bonds": {"site_and_mechanism": "at an OH₂ bonded to one Zn, with the proton of a neighbour, an OH bonded to one Zn", "bonds_to_form": ["H173–F179", "W177–O162"], "bonds_to_break": ["O164–H173"], "bonds_free_to_break_or_stay": ["W177–F179"]}, "outcome": "One saddle was found on the path. The path's largest rise is from the path's start to the products apart.", "values": [{"quantity": "barrier", "definition": "The energy of the saddle less that of the path's start.", "eV": {"r²SCAN+rVV10": 1.17, "HSE06-D3(BJ)": 1.11, "rev-vdW-DF2": 0.98, "RPBE": 0.71, "ωB97M-V": 1.29}, "agreement": "The slab's 4 methods with dispersion span 0.31 eV, or 26% of r²SCAN+rVV10's value.", "zero_point_term_to_add_eV": {"r²SCAN+rVV10": -0.04}}, {"quantity": "saddle's energy from the gas", "definition": "The energy of the saddle less that of the reactants apart. It's negative where the saddle lies below the gas's level.", "eV": {"r²SCAN+rVV10": -0.7, "HSE06-D3(BJ)": -0.69, "rev-vdW-DF2": -0.38, "RPBE": 0.47, "ωB97M-V": -0.67}, "agreement": "The slab's 4 methods with dispersion agree on the sign, and span 0.32 eV, or 46% of r²SCAN+rVV10's value. RPBE, without dispersion, has the opposite sign to r²SCAN+rVV10.", "zero_point_term_to_add_eV": {"r²SCAN+rVV10": 0.01}}, {"quantity": "reverse barrier", "definition": "The energy of the saddle less that of the path's end.", "eV": {"r²SCAN+rVV10": 0.65, "HSE06-D3(BJ)": 0.7, "rev-vdW-DF2": 0.63, "RPBE": 0.58, "ωB97M-V": 0.67}, "agreement": "The slab's 4 methods with dispersion span 0.07 eV, or 11% of r²SCAN+rVV10's value.", "zero_point_term_to_add_eV": {"r²SCAN+rVV10": 0.04}}, {"quantity": "largest rise", "definition": "Each method's own largest rise from one state to a later one, between the reactants and the products, among the states that it calculated. In r²SCAN+rVV10 it's from the path's start to the products apart.", "eV": {"r²SCAN+rVV10": 1.24, "HSE06-D3(BJ)": 1.11, "rev-vdW-DF2": 0.98, "RPBE": 0.71, "ωB97M-V": 1.29}, "agreement": "The slab's 4 methods with dispersion span 0.31 eV, or 25% of r²SCAN+rVV10's value.", "zero_point_term_to_add_eV": {"r²SCAN+rVV10": -0.15}}, {"quantity": "adsorption energy", "definition": "The energy of the path's start less that of the reactants apart. It's negative where the gas binds. The value includes a change of the surface's own, in which Zn141–O162, H159–O162 and O162–H169 parted. Only places near the reacting sites were searched.", "eV": {"r²SCAN+rVV10": -1.87, "HSE06-D3(BJ)": -1.8, "rev-vdW-DF2": -1.36, "RPBE": -0.24, "ωB97M-V": -1.95}, "agreement": "The slab's 4 methods with dispersion agree on the sign, and span 0.59 eV, or 32% of r²SCAN+rVV10's value. RPBE, without dispersion, has the same sign as r²SCAN+rVV10.", "zero_point_term_to_add_eV": {"r²SCAN+rVV10": 0.05}}, {"quantity": "reaction energy", "definition": "The energy of the products apart less that of the reactants apart. It's negative where the step releases energy. The surface after was relaxed from this path's end, and may not be in its lowest form.", "eV": {"r²SCAN+rVV10": -0.63, "HSE06-D3(BJ)": -0.83, "rev-vdW-DF2": -0.46, "RPBE": 0.03, "ωB97M-V": -0.72}, "agreement": "The slab's 4 methods with dispersion agree on the sign, and span 0.37 eV, or 59% of r²SCAN+rVV10's value.", "zero_point_term_to_add_eV": {"r²SCAN+rVV10": -0.1}}, {"quantity": "reaction energy to the lowest product found", "definition": "The same equation's energy, to the lowest product found, which DFT relaxed from a like state that this or another case had reached on the same face. This case's series take this value. In it O147 is bonded to Zn128, Zn134, Zn140 and W177; O167 is bonded to W177 and Zn144; W177 is bonded to O167, F179, F183, F182, F180, F181 and O147. It's the lower of the two in r²SCAN+rVV10, but in RPBE the product of the plain reaction energy lies lower.", "eV": {"r²SCAN+rVV10": -1.09, "HSE06-D3(BJ)": -1.03, "rev-vdW-DF2": -0.56, "RPBE": 0.64, "ωB97M-V": -1.21}, "agreement": "The slab's 4 methods with dispersion agree on the sign, and span 0.65 eV, or 60% of r²SCAN+rVV10's value. RPBE, without dispersion, has the opposite sign to r²SCAN+rVV10."}, {"quantity": "reaction energy before anything leaves", "definition": "The energy of the path's end less that of the reactants apart.", "eV": {"r²SCAN+rVV10": -1.36, "HSE06-D3(BJ)": -1.39, "rev-vdW-DF2": -1.01, "RPBE": -0.12, "ωB97M-V": -1.34}, "agreement": "The slab's 4 methods with dispersion agree on the sign, and span 0.38 eV, or 28% of r²SCAN+rVV10's value. RPBE, without dispersion, has the same sign as r²SCAN+rVV10.", "zero_point_term_to_add_eV": {"r²SCAN+rVV10": -0.03}}, {"quantity": "desorption energy of what leaves", "definition": "The energy of the products apart less that of the path's end. It includes the surface's relaxation afterwards, and no barrier to it was searched for.", "eV": {"r²SCAN+rVV10": 0.73, "HSE06-D3(BJ)": 0.56, "rev-vdW-DF2": 0.55, "RPBE": 0.15, "ωB97M-V": 0.62}, "agreement": "The slab's 4 methods with dispersion agree on the sign, and span 0.18 eV, or 25% of r²SCAN+rVV10's value. RPBE, without dispersion, has the same sign as r²SCAN+rVV10.", "zero_point_term_to_add_eV": {"r²SCAN+rVV10": -0.07}}], "rate_constants": {"about": "log₁₀ of rates in s⁻¹ over one saddle at one site, by harmonic transition-state theory. Each takes its method's energies, and r²SCAN+rVV10's quantum vibrations of the atoms that the zero-point terms cover, with those under 50 cm⁻¹ raised to that. The spread is that of the methods with dispersion. It isn't the whole error, since tunnelling, other paths, anharmonic motion and the other atoms' entropy are left out. None is given where a barrier is too low for the theory, or from a molecule that the method binds by under 3kT. They haven't been checked against measurements, and aren't rates of growth or etching.", "tables": [{"of": "From the gas over the saddle. It's for a free site and an ideal gas at 1 Torr, and holds while adsorbed molecules mostly desorb again. None is given where they would mostly fill the site. ", "rates": [{"celsius": 300, "log10_per_second": {"r²SCAN+rVV10": null, "HSE06-D3(BJ)": null, "rev-vdW-DF2": 3.9, "RPBE": -3.5, "ωB97M-V": null}}, {"celsius": 400, "log10_per_second": {"r²SCAN+rVV10": null, "HSE06-D3(BJ)": null, "rev-vdW-DF2": 3.5, "RPBE": -2.8, "ωB97M-V": null}}]}, {"of": "From the path's start over the saddle. The molecule can desorb instead, so this doesn't rank gases by how readily they react.", "rates": [{"celsius": 100, "log10_per_second": {"r²SCAN+rVV10": -2.3, "HSE06-D3(BJ)": -1.5, "rev-vdW-DF2": 0.2, "RPBE": 3.9, "ωB97M-V": -3.9}, "spread_in_decades": 4.1}, {"celsius": 200, "log10_per_second": {"r²SCAN+rVV10": 0.9, "HSE06-D3(BJ)": 1.6, "rev-vdW-DF2": 3.0, "RPBE": 5.9, "ωB97M-V": -0.3}, "spread_in_decades": 3.3}, {"celsius": 300, "log10_per_second": {"r²SCAN+rVV10": 3.0, "HSE06-D3(BJ)": 3.6, "rev-vdW-DF2": 4.7, "RPBE": 7.1, "ωB97M-V": 2.0}, "spread_in_decades": 2.7}, {"celsius": 400, "log10_per_second": {"r²SCAN+rVV10": 4.5, "HSE06-D3(BJ)": 5.0, "rev-vdW-DF2": 6.0, "RPBE": 8.0, "ωB97M-V": 3.7}, "spread_in_decades": 2.3}]}, {"of": "Backwards from the path's end over the saddle. The molecule can desorb instead, so this doesn't rank gases by how readily they react.", "rates": [{"celsius": 100, "log10_per_second": {"r²SCAN+rVV10": 2.5, "HSE06-D3(BJ)": 1.9, "rev-vdW-DF2": 2.9, "RPBE": null, "ωB97M-V": 2.3}, "spread_in_decades": 1.0}, {"celsius": 200, "log10_per_second": {"r²SCAN+rVV10": 4.5, "HSE06-D3(BJ)": 4.0, "rev-vdW-DF2": 4.8, "RPBE": null, "ωB97M-V": 4.3}, "spread_in_decades": 0.8}, {"celsius": 300, "log10_per_second": {"r²SCAN+rVV10": 5.8, "HSE06-D3(BJ)": 5.4, "rev-vdW-DF2": 6.0, "RPBE": null, "ωB97M-V": 5.6}, "spread_in_decades": 0.6}, {"celsius": 400, "log10_per_second": {"r²SCAN+rVV10": 6.7, "HSE06-D3(BJ)": 6.3, "rev-vdW-DF2": 6.8, "RPBE": null, "ωB97M-V": 6.5}, "spread_in_decades": 0.5}]}]}, "notes": ["DFT's first path began with a bond already parted or formed, and the way there raised its top to -0.58 eV from the reactants apart in r²SCAN+rVV10. It then tried the proposed paths that start whole and whose saddles lay below that. This record gives the second path. The first's last energy is -0.63 eV.", "HSE06-D3(BJ)'s values are less sure, since the program warned of the saddle (dispersion reference change)."], "states": {"about": "All of these are r²SCAN+rVV10's, unless a key names another method. An atom's number is its place in the cell, and a bonded neighbour is any atom within about 1.3 times the sum of the covalent radii, which at a saddle can be a mere contact. Energies count from the surface before the step, with any arriving gas far away. An imaginary wavenumber is from DFT's curvature along a direction that the optimiser's model gave, so its size is a lower limit. Stiff vibrations are the harmonic ones above 1300 cm⁻¹, of the atoms around the reacting bonds alone. A slab's gap and edges are those of the whole thin slab at its k-points, surface states and underside included, so they aren't the material's own. Where a molecule has no bound empty level, its LUMO is a state of its box. The dipole is the whole cell's, and is positive where its positive end is on top.", "in_order": [{"state": "the surface before the step", "is": "a minimum", "lengths_Å": {"O164–H173": 0.96}, "stiff_vibrations_per_cm": [1697, 3005, 3072, 3839], "bonded_neighbours_Å": {"O162": "H169 1.00, H159 1.00, Zn141 2.02", "O164": "H173 0.96, Zn149 1.93", "H173": "O164 0.96"}, "bader_charges_e": {"O162": -1.26, "O164": -1.25, "H173": 0.57}, "gap_eV": {"r²SCAN+rVV10": 1.8, "HSE06-D3(BJ)": 3.14}, "band_edges_from_the_vacuum_eV": {"r²SCAN+rVV10": {"highest_filled": -5.87, "lowest_empty": -4.07}, "HSE06-D3(BJ)": {"highest_filled": -6.81, "lowest_empty": -3.67}}, "dipole_e_Å": -0.04}, {"state": "the arriving gas", "is": "a molecule of WF₆", "lengths_Å": {"W177–F179": 1.84}, "bonded_neighbours_Å": {"W177": "F183 1.84, F182 1.84, F181 1.84, F178 1.84, F179 1.84, F180 1.84", "F179": "W177 1.84"}, "bader_charges_e": {"W177": 3.51, "F179": -0.58}, "homo_lumo_gap_eV": {"r²SCAN+rVV10": 5.94, "HSE06-D3(BJ)": 7.39}}, {"state": "the path's start", "is": "a minimum", "energy_eV": -1.87, "lengths_Å": {"H173–F179": 3.12, "W177–O162": 1.75, "O164–H173": 0.98, "W177–F179": 1.94}, "stiff_vibrations_per_cm": [1637, 3111, 3236, 3530], "bonded_neighbours_Å": {"O162": "W177 1.75", "O164": "H173 0.98, H169 0.99, Zn149 2.03", "H173": "O164 0.98", "W177": "O162 1.75, F180 1.86, F181 1.89, F182 1.89, F179 1.94, F178 2.08, F183 2.15", "F179": "W177 1.94"}, "bader_charges_e": {"O162": -1.0, "O164": -1.27, "H173": 0.64, "W177": 3.35, "F179": -0.68, "sum over the atoms from the gas": -0.71}, "gap_eV": {"r²SCAN+rVV10": 1.81, "HSE06-D3(BJ)": 3.16}, "dipole_e_Å": -1.07, "other_bonds_since_the_reactants": "Zn141–F178, Zn141–F183, O146–H159, Zn149–F183 and O164–H169 formed, and Zn141–O162, H159–O162 and O162–H169 parted"}, {"state": "the saddle", "is": "a saddle", "energy_eV": -0.7, "lengths_Å": {"H173–F179": 0.99, "W177–O162": 1.8, "O164–H173": 1.47, "W177–F179": 2.68}, "angles_deg": {"O164–H173–F179": 162, "W177–F179–H173": 106, "F179–W177–O162": 83}, "imaginary_wavenumber_per_cm": 95, "stiff_vibrations_per_cm": [1319, 2622, 3555, 3615], "bonded_neighbours_Å": {"O162": "W177 1.80, Zn141 1.99", "O164": "H169 0.97, Zn149 1.94", "H173": "F179 0.99", "W177": "O162 1.80, F180 1.85, F182 1.87, F183 1.88, F181 1.89, F178 1.91", "F179": "H173 0.99"}, "bader_charges_e": {"O162": -1.1, "O164": -1.23, "H173": 0.72, "W177": 3.39, "F179": -0.77}, "gap_eV": {"r²SCAN+rVV10": 1.81, "HSE06-D3(BJ)": 3.14}, "dipole_e_Å": -1.17, "other_bonds_since_the_reactants": "O146–H159 and O164–H169 formed, and H159–O162 and O162–H169 parted"}, {"state": "the path's end", "is": "a minimum", "energy_eV": -1.36, "lengths_Å": {"H173–F179": 1.03, "W177–O162": 1.78, "O164–H173": 1.38, "W177–F179": 5.15}, "stiff_vibrations_per_cm": [1316, 2078, 3530, 3785], "bonded_neighbours_Å": {"O162": "W177 1.78, Zn141 2.01", "O164": "H169 0.96, Zn149 1.97", "H173": "F179 1.03", "W177": "O162 1.78, F181 1.87, F180 1.87, F183 1.87, F178 1.88, F182 1.88", "F179": "H173 1.03"}, "bader_charges_e": {"O162": -1.07, "O164": -1.25, "H173": 0.7, "W177": 3.39, "F179": -0.78}, "gap_eV": {"r²SCAN+rVV10": 1.81, "HSE06-D3(BJ)": 3.13}, "dipole_e_Å": -0.89, "other_bonds_since_the_reactants": "O146–H159 and O164–H169 formed, and H159–O162 and O162–H169 parted"}, {"state": "the surface after the step", "is": "a minimum", "lengths_Å": {"W177–O162": 1.78}, "stiff_vibrations_per_cm": [3523, 3843], "bonded_neighbours_Å": {"O162": "W177 1.78, Zn141 2.00", "O164": "H169 0.96, Zn149 1.89", "W177": "O162 1.78, F180 1.86, F181 1.87, F183 1.88, F178 1.88, F182 1.89"}, "bader_charges_e": {"O162": -1.06, "O164": -1.25, "W177": 3.39}, "gap_eV": {"r²SCAN+rVV10": 1.81, "HSE06-D3(BJ)": 3.15}, "band_edges_from_the_vacuum_eV": {"r²SCAN+rVV10": {"highest_filled": -6.94, "lowest_empty": -5.13}, "HSE06-D3(BJ)": {"highest_filled": -7.9, "lowest_empty": -4.75}}, "dipole_e_Å": -0.84, "other_bonds_since_the_reactants": "O146–H159 and O164–H169 formed, and H159–O162 and O162–H169 parted"}, {"state": "the leaving gas", "is": "a molecule of HF", "lengths_Å": {"H173–F179": 0.92}, "stiff_vibrations_per_cm": [4091], "bonded_neighbours_Å": {"H173": "F179 0.92", "F179": "H173 0.92"}, "bader_charges_e": {"H173": 0.72, "F179": -0.72}, "homo_lumo_gap_eV": {"r²SCAN+rVV10": 9.74, "HSE06-D3(BJ)": 10.74}}]}, "structures": {"about": "Positions in Å of the reacting groups and the atoms that hold them, with the vacuum along +z. The slab is periodic in its plane, so two bonded atoms may be printed a cell apart. The minima and saddles are r²SCAN+rVV10's.", "the path's start": "Zn141 4.79 7.89 17.73; Zn149 1.67 7.72 17.88; O162 3.65 5.28 19.86; O164 0.89 6.81 19.52; H169 1.42 6.98 20.34; H173 -0.06 6.82 19.73; W177 4.26 6.57 20.86; F178 5.56 6.89 19.27; F179 2.51 7.17 21.45; F180 4.02 5.82 22.54; F181 5.95 5.84 21.28; F182 4.91 8.30 21.30; F183 3.37 7.81 19.35", "the saddle": "Zn141 4.82 7.90 17.63; Zn149 1.61 7.70 17.78; O162 4.67 6.99 19.40; O164 1.88 6.55 19.32; H169 2.84 6.44 19.33; H173 2.05 7.37 20.53; W177 5.10 7.77 20.96; F178 6.59 8.70 20.20; F179 2.44 7.97 21.22; F180 4.28 6.36 21.84; F181 6.61 6.74 21.42; F182 5.07 8.65 22.61; F183 4.30 9.38 20.38", "the path's end": "Zn141 4.85 7.89 17.55; Zn149 1.64 7.72 17.77; O162 4.86 6.94 19.32; O164 1.50 6.58 19.37; H169 2.18 6.63 20.05; H173 0.54 7.50 19.71; W177 4.91 7.82 20.87; F178 6.24 8.98 20.25; F179 -0.06 8.34 19.63; F180 3.58 6.74 21.63; F181 6.24 6.72 21.58; F182 4.95 8.81 22.48; F183 3.59 9.02 20.30"}, "notes_on_the_results": {"doubts": ["In the lowest product a proton has also moved between the face's own O atoms. The equation doesn't show that, and its energy includes it.", "By the path's start, H159–O162 and O162–H169 parted too. The equation doesn't show that, and the energies include it."]}, "run_times": ["search for the step's paths with the learned potential PET-MAD and D3(BJ) (183 atoms): 8,440 s on 16 vCPUs (AMD EPYC).", "first guesses at the step's saddles with the learned potential PET-MAD and D3(BJ) (183 atoms): 597 s on 16 vCPUs (AMD EPYC).", "searches for saddles and their ends with a learned potential, and not DFT, 3 runs (183 atoms): 45 to 798 s each on one shared H100.", "turning groups about their bonds, with no energies: 4 s on 4 vCPUs (Intel Xeon).", "relaxations with a learned potential, and not DFT, 2 runs (181 to 183 atoms): 37 to 58 s each on one shared H100.", "checks of the proposed structures with the learned potential PET-MAD and D3(BJ), 2 runs (183 atoms): 61 to 509 s each on 8 vCPUs (AMD EPYC, Intel Xeon).", "r²SCAN+rVV10 relaxation in our DFT code, with the learned potential PET-MAD choosing the steps, 12 runs (176 to 183 atoms): 57 to 364 s each on 16 vCPUs (AMD EPYC, AMD EPYC 9755, Intel Xeon).", "r²SCAN+rVV10 single point in our DFT code, with a search for lower electronic states, 22 runs (176 to 183 atoms): 90 to 451 s each on 16 vCPUs (AMD EPYC, AMD EPYC 9755, Intel Xeon).", "r²SCAN+rVV10 relaxation of a molecule in our DFT code, with the learned potential PET-MAD choosing the steps, 3 runs (2 to 7 atoms): 16 to 19 s each on 8 vCPUs (AMD EPYC, Intel Xeon).", "r²SCAN+rVV10 single point of a molecule in our DFT code, with a search for lower electronic states, 3 runs (2 to 7 atoms): 16 to 31 s each on 8 vCPUs (AMD EPYC, Intel Xeon).", "r²SCAN+rVV10 search for saddles and their ends in our DFT code, with the learned potential PET-MAD choosing the steps, 4 runs (183 atoms): 995 to 5,623 s each on 16 vCPUs (AMD EPYC, Intel Xeon).", "search for the lowest product with the learned potential PET-MAD and D3(BJ) (183 atoms): 914 s on 16 vCPUs (AMD EPYC).", "relaxations with the learned potential PET-MAD and D3(BJ) (181 atoms): 181 s on 16 vCPUs (AMD EPYC).", "rev-vdW-DF2 single point in our DFT code, with a search for lower electronic states, 2 runs (176 to 181 atoms): 63 to 147 s each on 16 vCPUs (AMD EPYC, AMD EPYC 9755).", "RPBE single point in our DFT code, with a search for lower electronic states, 2 runs (176 to 181 atoms): 40 to 90 s each on 16 vCPUs (AMD EPYC, Intel Xeon 6975P-C).", "HSE06-D3(BJ) single point in our DFT code, with a search for lower electronic states, 2 runs (176 to 181 atoms): 18 to 21 s each on one H100.", "ωB97M-V single point in our DFT code, with a search for lower electronic states, 2 runs (176 to 181 atoms): 37 to 38 s each on one H100.", "rev-vdW-DF2 single point of a molecule in our DFT code, with a search for lower electronic states, 3 runs (2 to 7 atoms): 10 to 17 s each on 8 vCPUs (AMD EPYC).", "RPBE single point of a molecule in our DFT code, with a search for lower electronic states, 3 runs (2 to 7 atoms): 7 to 11 s each on 8 vCPUs (AMD EPYC).", "HSE06-D3(BJ) single point of a molecule in our DFT code, with a search for lower electronic states (7 atoms): 12 s on one H200.", "ωB97M-V single point of a molecule in our DFT code, with a search for lower electronic states (7 atoms): 14 s on one H200.", "HSE06-D3(BJ) single point of a molecule in our DFT code, with a search for lower electronic states, 2 runs (2 atoms): 13 to 16 s each on 8 vCPUs (AMD EPYC).", "ωB97M-V single point of a molecule in our DFT code, with a search for lower electronic states, 2 runs (2 atoms): 30 to 42 s each on 8 vCPUs (AMD EPYC).", "rev-vdW-DF2 single points on 7 structures in our DFT code, with a search for lower electronic states (183 atoms): 501 s on 16 vCPUs (AMD EPYC).", "RPBE single points on 7 structures in our DFT code, with a search for lower electronic states (183 atoms): 835 s on 16 vCPUs (Intel Xeon).", "HSE06-D3(BJ) single points on 7 structures in our DFT code, with a search for lower electronic states (183 atoms): 149 s on one H100.", "ωB97M-V single points on 7 structures in our DFT code, with a search for lower electronic states (183 atoms): 270 s on one H100.", "r²SCAN+rVV10 force constants by finite differences in our DFT code, 12 runs (176 to 183 atoms): 760 to 2,771 s each on 16 vCPUs (AMD EPYC, Intel Xeon).", "r²SCAN+rVV10 force constants by finite differences in our DFT code, 3 runs (2 to 7 atoms): 31 to 131 s each on 8 vCPUs (AMD EPYC).", "rev-vdW-DF2 single points on 4 structures in our DFT code, with a search for lower electronic states (183 atoms): 381 s on 16 vCPUs (Intel Xeon).", "RPBE single points on 4 structures in our DFT code, with a search for lower electronic states (183 atoms): 421 s on 16 vCPUs (Intel Xeon).", "HSE06-D3(BJ) single points on 4 structures in our DFT code, with a search for lower electronic states (183 atoms): 70 s on one H100.", "ωB97M-V single points on 4 structures in our DFT code, with a search for lower electronic states (183 atoms): 170 s on one H100."]}